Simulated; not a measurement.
{"formula": "Ca2LaPt2", "space_group": "P2_1/m", "property": "relaxed structure and formation energy", "method": {"name": "r²SCAN", "program": "our DFT code", "known_error": "On alloys and other crystals with few anions or none in our tests, it missed measured formation enthalpies by 0.05 eV per atom and volumes by 1.5% on average. Its competing phases and elements may have used any of our builds. Put on one zero, their energies agreed within 0.13 meV per atom in nine of ten, but about one magnetic run in fifty ended in another state."}, "notes": ["A learned potential took the relaxation's first steps, and DFT finished it. No distortion of lower symmetry was looked for, except any that an order of spins or orbitals brings, so the crystal may be unstable against one.", "The values with spin–orbit coupling rest on a further run, with no atom moved. All the others leave it out. In our tests on six compounds, our DFT code and VASP differed by 0.01 eV per atom on average in the coupling's effect on the formation energy.", "The hull is built from a list of measured and predicted phases of these elements, in the same method. Most of those were relaxed by a learned potential and then loosely by DFT, which in a few left the potential's cell as it was.", "In our tests the cohesive energies of 22 transition metals missed by 0.4 eV per atom on average, and a compound carries its elements' errors in proportion.", "The states at the Fermi level are averaged over about 0.1 eV.", "A label such as Ca1 counts that element's sites, in the structure's order.", "The formation energy is relative to fcc Ca, double hcp La and fcc Pt."], "values": {"formation_energy_eV_per_atom": -0.929, "energy_above_hull_meV_per_atom": 72, "cohesive_energy_eV_per_atom": 4.82, "band_gap_eV": 0.0, "states_at_fermi_level_per_eV_per_atom": 0.44, "unenhanced_sommerfeld_coefficient_mJ_per_K2_per_mol_of_atoms": 1.05, "density_g_per_cm3": 7.28, "volume_Å3_per_atom": 27.78, "magnetic_order": "none", "formation_energy_with_spin_orbit_eV_per_atom": -0.89, "band_gap_with_spin_orbit_eV": 0.0, "states_at_fermi_level_with_spin_orbit_per_eV_per_atom": 0.4, "dimensions_of_bonding": 3, "is_polar": false, "nearest_neighbours_Å": {"Pt–Pt": 2.88, "Ca–Pt": 2.94, "La–Pt": 2.95}, "neighbours": {"Ca1": "5 Pt at 2.94 to 3.10 Å, 5 La (2 at 3.69, 1 at 3.76 and 2 at 3.83 Å) and 2 Ca at 3.75 Å", "Ca2": "4 Pt (2 at 2.96, 1 at 3.05 and 1 at 3.11 Å) and 2 Ca at 3.60 Å", "La": "5 Pt (2 at 2.95, 2 at 3.01 and 1 at 3.07 Å) and 6 Ca at 3.69 to 3.83 Å", "Pt1": "2 Pt at 2.88 Å, 4 Ca (1 at 2.94, 2 at 3.00 and 1 at 3.09 Å) and 3 La (2 at 3.01 and 1 at 3.07 Å)", "Pt2": "2 La at 2.95 Å and 5 Ca at 2.96 to 3.11 Å"}, "lowest_mixture_of_other_formulas": [{"formula": "Ca7Pt3", "space_group": "Pnma", "share_of_atoms": 0.4, "formation_energy_eV_per_atom": -0.769, "structure_is_by_analogy": true}, {"formula": "Ca3La2Pt4", "space_group": "P2_1/c", "share_of_atoms": 0.36, "formation_energy_eV_per_atom": -1.076, "structure_is_from": "Alexandria"}, {"formula": "LaPt", "space_group": "Cmcm", "share_of_atoms": 0.24, "formation_energy_eV_per_atom": -1.273, "structure_is_from": "the Materials Project"}], "energy_above_that_mixture_meV_per_atom": 72}, "structure": {"cell": {"a": 5.687, "b": 4.506, "c": 10.904, "beta": 96.16}, "sites": [["Ca", "2e", 0.1117, 0.25, 0.3814], ["Ca", "2e", 0.2451, 0.25, 0.0339], ["La", "2e", 0.3912, 0.25, 0.7098], ["Pt", "2e", 0.6451, 0.25, 0.4748], ["Pt", "2e", 0.762, 0.25, 0.1433]], "relaxed_in": "r²SCAN", "before_relaxation": {"source": "a calculated one from the Alexandria database", "space_group": "P2_1/m", "cell": {"a": 5.732, "b": 4.518, "c": 10.919, "beta": 96.01}, "sites": [["Ca", "2e", 0.1117, 0.25, 0.381], ["Ca", "2e", 0.2467, 0.25, 0.0359], ["La", "2e", 0.3918, 0.25, 0.7095], ["Pt", "2e", 0.6452, 0.25, 0.4742], ["Pt", "2e", 0.7628, 0.25, 0.1432]]}}, "notes_on_the_results": {"notes": ["Another structure of this formula, one from Alexandria in space group P2_1/m too but with its atoms arranged differently, lies 44 meV per atom below the crystal. That structure has a formation energy of −0.973 eV per atom and 27.9 Å³ per atom, and is listed with 10 atoms in its primitive cell. On its own mesh of k-points, that structure's gap is zero in r²SCAN.", "No lower state came from starting with parallel spins."]}, "run_times": {"relaxation_and_ground_state": ["The learned potential PET-MAD, first guess at the structure, which DFT may not use (10 atoms): 11 s on 4 vCPUs (Intel Xeon).", "Our DFT code, r²SCAN single point, 2 runs (10 atoms): 21 s (126 k-points, light settings) and 39 s (40 k-points, spin-polarised) on 4 vCPUs (Intel Xeon).", "Our DFT code, r²SCAN single point, 3 runs (10 atoms): from 8 s (126 k-points, spin-polarised, light settings) to 10 s (336 k-points) on 16 vCPUs (AMD EPYC), summing to 27 s.", "Our DFT code, r²SCAN relaxation (10 atoms, 150 k-points, 6 steps): 12 s on 16 vCPUs (AMD EPYC).", "Our DFT code, r²SCAN single point with band energies (10 atoms, 168 k-points, bands at 257 k-points): 15 s on 16 vCPUs (AMD EPYC).", "Our DFT code, r²SCAN single point with density of states (10 atoms, 64 k-points, 512-point k-mesh for the density of states): 14 s on 16 vCPUs (AMD EPYC).", "Our DFT code, r²SCAN+SOC single point with density of states (10 atoms, 64 k-points, 512-point k-mesh for the density of states): 34 s on 16 vCPUs (AMD EPYC).", "Together these used 32 vCPU-minutes."]}}